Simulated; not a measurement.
{"formula": "Tl2CeInCl6", "space_group": "P2_1/c", "property": "electric field gradients and quadrupole couplings", "method": {"name": "r²SCAN+U (U = 1 eV on Ce)", "program": "dft", "known_error": "In our tests on 74 crystals, none a known magnet or with a U, 83 quadrupole couplings lay typically 10% from the measured ones, but small ones can be far off, and in four salts with nearly degenerate d orbitals Fe's Mössbauer splittings were mostly 1.6 to 3 times too large."}, "notes": ["The gradients are for atoms at rest. Vzz is the tensor's principal value of largest size. A coupling is the size of eQVzz/h, for the isotope's tabulated quadrupole moment Q (Stone, IAEA, INDC(NDS)-0833, 2021). A site's number counts its element's sites in the structure's order.", "Spin–orbit coupling is left out, which can move the gradients at and beside Tl, Ce and In. In our tests it moved some heavy elements' by next to nothing, and Bi's in Bi₂Se₃ by over half.", "We haven't compared a gradient at Tl with measurement, so the known error doesn't cover it.", "The gradients are those of the magnetic state, whose order, uneven filling of the orbitals or slight distortion can give a site a gradient or an asymmetry that the structure's symmetry forbids. Where it makes a site's atoms differ, the largest is given. An NQR line leaves out the hyperfine field of that order, which would split it.", "The remaining notes are on the crystal's structure and ground state.", "In our tests on UO₂, CeO₂ and CeF₃, the gap in r²SCAN+U was about 1 to 3 eV too narrow (against the measured gaps in Chen and Kaltsoyannis, J. Phys. Chem. C 126, 11426, 2022; Lukens et al., Chemical Science, 2023; and Itoh et al., Journal of Luminescence, 2009).", "r²SCAN+U can choose the wrong magnetic order, or give one to a crystal that really has none."], "caution": "Some of these results are doubtful; see the notes after them.", "structure": {"cell": {"a": 7.411, "b": 8.334, "c": 12.504, "beta": 121.07}, "sites": [["Tl", "4e", 0.2991, 0.0816, 0.7622], ["Ce", "2a", 0, 0, 0], ["In", "2d", 0.5, 0, 0.5], ["Cl", "4e", 0.0913, 0.0666, 0.2398], ["Cl", "4e", 0.2394, 0.7221, 0.0805], ["Cl", "4e", 0.3581, 0.1642, 0.0454]], "relaxed_in": "r²SCAN+U (U = 1 eV on Ce)", "starting_structure": "a calculated one from the Alexandria database"}, "values": {"sites": {"Tl": {"Vzz_1e21_V_per_m2": 4.36, "asymmetry": 0.32}, "Ce": {"Vzz_1e21_V_per_m2": null}, "In": {"Vzz_1e21_V_per_m2": -1.79, "asymmetry": 0.96, "isotope": "115In", "quadrupole_coupling_size_MHz": 33.4, "highest_NQR_line_MHz": 5.12}, "Cl1": {"Vzz_1e21_V_per_m2": -2.74, "asymmetry": 0.26, "Vzz_axis": "at 74° to its shortest bond (to Ce)", "isotope": "35Cl", "quadrupole_coupling_size_MHz": 5.41, "highest_NQR_line_MHz": 2.73}, "Cl2": {"Vzz_1e21_V_per_m2": 3.11, "asymmetry": 0.42, "Vzz_axis": "towards a neighbouring Ce", "isotope": "35Cl", "quadrupole_coupling_size_MHz": 6.14, "highest_NQR_line_MHz": 3.16}, "Cl3": {"Vzz_1e21_V_per_m2": 1.92, "asymmetry": 0.14, "Vzz_axis": "at 24° to its shortest bond (to Ce)", "isotope": "35Cl", "quadrupole_coupling_size_MHz": 3.79, "highest_NQR_line_MHz": 1.9}}}, "ground_state": {"method": "r²SCAN+U", "program": "dft", "energy_above_hull_meV_per_atom": 45, "magnetic_order": "ferromagnetic", "kind_of_order_is_decided_in_this_method": false}, "notes_on_the_results": {"notes": ["In 10²¹ V/m², Vzz comes out as −1.33 (asymmetry 0.90) at Ce. That isn't given as a value, since the f shell may be partly filled, and this calculation can't be relied on for which of its orbitals are filled.", "By Löwdin's projections, Cl1's p orbital along the axis of Vzz holds 1.86 electrons, and the two across it 1.79 each on average; Cl2's p orbital along the axis of Vzz holds 1.76 electrons, and the two across it 1.85 each on average; Cl3's p orbital along the axis of Vzz holds 1.78 electrons, and the two across it 1.83 each on average. These counts move charge from anions to cations, so they compare only between sites with like neighbours, and to about 0.03 electron. In our tests an imbalance of under 0.2 electron followed the gradient poorly.", "Where the asymmetry is near 1, Vzz's sign and axis say little.", "The remaining notes are on the crystal's structure and ground state.", "The magnetic order is undecided, since the lowest states are too close to rank with confidence. The spins lie 7.4 Å or more apart and hardly couple, so they would be paramagnetic at all but the lowest temperatures.", "The electrons with a U may settle in several states, and this is the lowest that a search found in this cell."]}, "run_times": {"this_property": ["r²SCAN+U single point with electric field gradients (20 atoms, 60 k-points, spin-polarised): 1.8 min on 16 vCPUs (Intel Xeon).", "r²SCAN+U single point (20 atoms, 60 k-points, spin-polarised): 2.0 min on 16 vCPUs (Intel Xeon).", "Together these used 60 vCPU-minutes."]}}